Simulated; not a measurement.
{"formula": "CsLiRe2O8", "space_group": "P-3m1", "property": "spin–orbit splittings at the band edges", "method": {"name": "r²SCAN with spin–orbit coupling", "program": "dft", "known_error": "In our tests on 11 semiconductors with no atom heavier than tellurium, r²SCAN's split-off energies were typically 5% under the measured ones (in Carrier and Wei, arXiv:cond-mat/0403409), while its gaps are usually too narrow, and its spin splittings have had only one test against measurement (Sakano et al., arXiv:1205.3005)."}, "notes": ["The bands, and so the gap, were made self-consistent with spin–orbit coupling, with no atom moved.", "The crystal has an inversion, which with time reversal keeps every level twofold, so no band's spins are split.", "The remaining notes are on the crystal's structure and ground state.", "The gap in r²SCAN is typically 20 to 30% too narrow, by our tests."], "structure": {"cell": {"a": 5.807, "c": 7.869}, "sites": [["Cs", "1a", 0, 0, 0], ["Li", "1b", 0, 0, 0.5], ["Re", "2d", "1/3", "2/3", 0.2734], ["O", "2d", "1/3", "2/3", 0.0534], ["O", "6i", 0.1704, 0.8296, 0.3425]], "relaxed_in": "r²SCAN", "starting_structure": "a calculated one from the Alexandria database"}, "values": {"r²SCAN_gap_without_the_coupling_eV": 4.73, "r²SCAN_gap_with_the_coupling_eV": 4.69, "valence_top_at": "Γ", "conduction_bottom_at": "Γ", "valence_spin_splitting_meV": 0, "valence_spin_splitting_coefficient_α_eV_Å": 0, "conduction_spin_splitting_meV": 0, "conduction_spin_splitting_coefficient_α_eV_Å": 0}, "ground_state": {"method": "r²SCAN", "program": "dft", "energy_above_hull_meV_per_atom": 12, "magnetic_order": "none"}, "notes_on_the_results": {"notes": ["Without the coupling, neither edge is a threefold level that lies clear of the other bands, so no split-off energy is given."]}, "run_times": {"this_property": ["r²SCAN+SOC single point with band energies (12 atoms, 48 k-points, with a search for the band edges over many further k-points): 8 s on 16 vCPUs (Intel Xeon)."]}}